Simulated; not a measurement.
{"formula": "ZnInGaO4", "space_group": "R3m", "property": "a dopant's or impurity's charge states, levels and formation energy", "of": {"defect": "Ta on In's site"}, "series": ["Guests on In's site in ZnInGaO4 (R3m)", "Ta on In's site in different crystals"], "results": {"r²SCAN": {"method": {"name": "r²SCAN supercell at one k-point, searched from several starting structures in PBEsol, corrected for its size, and set against HSE06's band edges, with the energies of the states that are stable or nearly so from a larger supercell of 175 atoms", "program": "VASP 6.6.1 for the supercells and the alignment of the band edges, and our DFT code for the host's permittivities, gap in HSE06 and competing phases, with our own scripts for the search, the relaxations and the size correction", "known_error": "As it's run here, against 33 measured levels of 4d and 5d metals on a site (21 in Si or Ge), this method was 0.18 eV off on average, or 14% of the gap (35% at worst), and mostly too high, where guessing mid-gap is 26% off. Any that it didn't find in the gap (5) count as at its edge. That passed our mark. The tests of the method as it's run here weren't blind: the calculation, and our rules for which values count, were refined after results on those cases had been seen, though nothing was fitted to them. Formation energies were checked only for 8 interstitial 3d metals in Si, and were 0.43 eV (16%) from measured ones on average, and mostly too low.", "formation_energies": "They are VASP's, all lowered by 0.10 eV, which is our DFT code's difference from it on single points at a charge of +2, each with its own elements. That is because VASP's PAW files here are lighter."}, "values": {"host_band_gap_in_HSE06_eV": 3.03, "stable_charges": [2, 1, 0], "further_charges_may_be_stable": true, "transition_levels": [{"charges": "+2/+1", "rests_on": "a hydrogen-like model with r²SCAN's band mass", "above_valence_band_eV": 2.92, "below_conduction_band_eV": 0.11, "kind": "shallow donor"}, {"charges": "+1/0", "rests_on": "a hydrogen-like model with r²SCAN's band mass", "above_valence_band_eV": 3.0, "below_conduction_band_eV": 0.03, "kind": "shallow donor"}], "formation_energy_with_fermi_level_at_valence_band_top_eV": {"+2": -4.52, "+1": -1.6, "0": 1.39}, "formation_energy_with_fermi_level_in_mid_gap_eV": -1.49, "growth_for_these_energies": {"favours_the_defect": "most", "chemical_potentials_from_elements_at_0_K_eV": {"Ta": -3.48, "In": -0.02}, "in_equilibrium_with": ["the phases into which the crystal would decompose, in its place", "solid InO from Alexandria", "solid In₂O₃ from the Materials Project", "solid InTaO₄ from the Materials Project"]}}, "bader_charges": {"method": "Bader's partition of r²SCAN's density in our DFT code, on VASP's structures and spins, in units of e. They are usually much smaller than formal charges.", "by_the_cell's_charge": {"+2": {"guest": 3.07, "atom_that_it_replaces": 1.96, "nearest_neighbours": [{"element": "O", "count": 6, "mean_charge": -1.3, "in_the_perfect_crystal": -1.31}]}}}, "second_code": {"method": "Our DFT code repeated the stable states in r²SCAN as single points on VASP's structures and spins, with its own PAW files and its own energies of the elements. It then searched each for a lower electronic state, with the spin free and the atoms held. The structures, the band edges, any change in a larger supercell and any hydrogen-like estimate are taken from the first calculation, so those aren't checked.", "formation_energy_from_the_elements_in_mid_gap": {"VASP_eV": -4.85, "dft_eV": -4.95, "difference_as_percent": -2.0}, "search_by_charge": {"+2": "It found no state more than 0.05 eV lower."}}}, "HSE06": {"method": {"name": "HSE06 supercell at one k-point, with the atoms relaxed from where r²SCAN left them after a search in PBEsol, and corrected for its size, with r²SCAN's changes of energy in a larger supercell of 175 atoms", "program": "Our DFT code, after the semilocal runs in VASP 6.6.1, with our own scripts for the search, the relaxations and the size correction", "known_error": "As it's run here, against 33 measured levels of 4d and 5d metals on a site (21 in Si or Ge), this method was 0.12 eV off on average, or 10% of the gap (32% at worst), and mostly too high, where guessing mid-gap is 26% off. Any that it didn't find in the gap (6) count as at its edge. That passed our mark. The tests of the method as it's run here weren't blind: the calculation, and our rules for which values count, were refined after results on those cases had been seen, though nothing was fitted to them."}, "values": {"host_band_gap_eV": 3.06, "stable_charges": [2, 1, 0], "further_charges_may_be_stable": true, "transition_levels": [{"charges": "+2/+1", "rests_on": "a hydrogen-like model with r²SCAN's band mass", "above_valence_band_eV": 2.95, "below_conduction_band_eV": 0.11, "kind": "shallow donor"}, {"charges": "+1/0", "rests_on": "a hydrogen-like model with r²SCAN's band mass", "above_valence_band_eV": 3.03, "below_conduction_band_eV": 0.03, "kind": "shallow donor"}]}}, "DD-RSH-CAM": {"method": {"name": "DD-RSH-CAM supercell at one k-point, with the atoms relaxed from where r²SCAN left them after a search in PBEsol, and corrected for its size, with r²SCAN's changes of energy in a larger supercell of 175 atoms", "program": "Our DFT code, after the semilocal runs in VASP 6.6.1, with our own scripts for the search, the relaxations and the size correction", "known_error": "As it's run here, against 31 measured levels of 4d and 5d metals on a site (21 in Si or Ge), this method was 0.17 eV off on average, or 13% of the gap (32% at worst), and mostly too high, where guessing mid-gap is 25% off. Any that it didn't find in the gap (6) count as at its edge. That passed our mark. It gave no value for 2 more. The tests of the method as it's run here weren't blind: the calculation, and our rules for which values count, were refined after results on those cases had been seen, though nothing was fitted to them."}, "values": {"host_band_gap_eV": 4.49, "stable_charges": [2, 1, 0], "further_charges_may_be_stable": true, "transition_levels": [{"charges": "+2/+1", "rests_on": "a hydrogen-like model with r²SCAN's band mass", "above_valence_band_eV": 4.38, "below_conduction_band_eV": 0.11, "kind": "shallow donor"}, {"charges": "+1/0", "rests_on": "a hydrogen-like model with r²SCAN's band mass", "above_valence_band_eV": 4.46, "below_conduction_band_eV": 0.03, "kind": "shallow donor"}]}}}, "agreement": "The functionals r²SCAN, HSE06 and DD-RSH-CAM agree that this defect can turn positive (a donor level), and that it is stable at a charge of +2, +1 and 0. A level counts here however deep it is, and needn't dope the crystal. Further charges may be stable in each. Of the levels that can be compared, (+2/+1) differs most: r²SCAN, HSE06 and DD-RSH-CAM make it shallow by the same hydrogen-like model, and differ by 2% of the gap. These results aren't independent: the hybrids start from r²SCAN's structures and spins, or from each other's, and try no other charge, and r²SCAN takes HSE06's band edges.", "formation_energy_from_the_elements_in_mid_gap": {"about": "The guest comes from its element at 0 K, and any atom that it replaces returns to its own, so no compound limits their chemical potentials. The Fermi level is in the middle of HSE06's gap, and each method has its own lowest charge there. The elements have r²SCAN's structures and magnetic orders in each method, but for weak moments and moves worth under 0.05 eV, and any change that r²SCAN found in a larger supercell is added in each. Unless it's noted otherwise, the r²SCAN and rev-vdW-DF2 values are VASP's, shifted by our DFT code's difference from it on single points in r²SCAN. The HSE06 value comes from the same code and supercells as its levels, with no dispersion forces. The rev-vdW-DF2 value comes from single points in VASP on r²SCAN's structures and spins, at each charge within 0.5 eV of the lowest in r²SCAN. HSE06's and rev-vdW-DF2's formation energies haven't been checked against measurements. HSE06's value rests on elemental Ta, and a hybrid is poorly suited to a metal with partly filled d bands.", "r²SCAN": {"program": "VASP, shifted towards our DFT code", "charge": 2, "energy_eV": -4.95}, "HSE06": {"program": "our DFT code", "charge": 2, "energy_eV": -5.23, "by_charge_with_fermi_level_at_valence_band_top_eV": {"+2": -8.29}}, "rev-vdW-DF2": {"program": "VASP, shifted towards our DFT code", "charge": 2, "energy_eV": -4.97}, "agreement": {"on_the_sign": "they agree", "spread_eV": 0.28, "spread_as_percent_of_the_mean_size": 6}}, "explaining_quantities": {"about": "These are for the first supercell, and the charges that came out stable, except those whose energy is only an estimate. Each functional relaxes from the last one's structure, and stops once it's predicted to gain under 8 meV more (16 in r²SCAN, after its first step), so distances may be a few hundredths of an Å off its own minimum, or still the last one's. One k-point can split bonds that should be equal, by as much as 6% for a soft centre in a narrow gap, and so a splitting of that size doesn't show a real distortion. A guest's move off its site may be false too. Orbitals are Kohn–Sham ones at the supercell's one k-point, which misses the band edges, and count from that functional's own valence-band top with no correction for the cell's charge, so they aren't transition levels. The nearest atoms needn't all be bonded.", "host_band_edges_on_r²SCAN's_structure_with_the_mean_potentials_aligned": {"r²SCAN": {"valence_band_top_eV": 0.0, "conduction_band_bottom_eV": 1.76}, "HSE06": {"valence_band_top_eV": -0.96, "conduction_band_bottom_eV": 2.07}}, "host_static_permittivity_in_r²SCAN_principal_values": [9.4, 9.4, 13.0], "r²SCAN": {"moments_and_shares": "within VASP's atomic spheres", "nearest_atoms_of_the_replaced_atom_Å": {"O": [2.18, 2.19, 2.19, 2.19, 2.19, 2.19]}, "by_charge": {"+2": {"nearest_atoms_Å": {"O": [2.0, 2.0, 2.0, 2.04, 2.04, 2.05]}, "guest_off_its_site_Å": 0.05, "largest_move_of_a_host_atom_Å": 0.19, "the_cell's_moment_μB": 0, "highest_filled_orbital": {"eV": -0.12, "percent_on_the_guest": 0}, "lowest_empty_orbital": {"eV": 2.66, "percent_on_the_guest": 4}}}}, "HSE06": {"moments_and_shares": "Hirshfeld's and Voronoi's, in our DFT code", "nearest_atoms_of_the_replaced_atom_Å": {"O": [2.18, 2.18, 2.18, 2.18, 2.19, 2.19]}, "by_charge": {"+2": {"nearest_atoms_Å": {"O": [1.99, 1.99, 1.99, 2.03, 2.03, 2.04]}, "guest_off_its_site_Å": 0.05, "largest_move_of_a_host_atom_Å": 0.2, "the_cell's_moment_μB": 0, "highest_filled_orbital": {"eV": -0.15, "percent_on_the_guest": 0}, "lowest_empty_orbital": {"eV": 3.98, "percent_on_the_guest": 2}}}}, "DD-RSH-CAM": {"moments_and_shares": "Hirshfeld's and Voronoi's, in our DFT code", "nearest_atoms_of_the_replaced_atom_Å": {"O": [2.18, 2.18, 2.18, 2.18, 2.19, 2.19]}, "by_charge": {"+2": {"nearest_atoms_Å": {"O": [1.98, 1.98, 1.98, 2.02, 2.02, 2.04]}, "guest_off_its_site_Å": 0.05, "largest_move_of_a_host_atom_Å": 0.21, "the_cell's_moment_μB": 0, "highest_filled_orbital": {"eV": -0.13, "percent_on_the_guest": 0}, "lowest_empty_orbital": {"eV": 5.46, "percent_on_the_guest": 2}}}}}, "structure": {"host": {"relaxed_in": "r²SCAN", "relaxed_by": "our DFT code", "cell": {"a": 3.311, "c": 25.765}, "sites": [["Zn", "3a", 0, 0, 0], ["In", "3a", 0, 0, 0.2157], ["Ga", "3a", 0, 0, 0.4317], ["O", "3a", 0, 0, 0.0977], ["O", "3a", 0, 0, 0.3553], ["O", "3a", 0, 0, 0.5074], ["O", "3a", 0, 0, 0.9235]], "starting_structure": "a calculated one from the Materials Project"}, "defect_in_r²SCAN": {"supercell_vectors_Å": [[-4.966, -8.601, 0.0], [4.966, -8.601, 0.0], [-1.655, -4.779, 8.588]], "the_16_nearest_atoms_from_the_guest_by_charge_Å": {"+2": [["O", -1.49, 0.86, 1.02], ["O", 1.51, 0.85, 1.01], ["O", 0.01, -1.73, 1.01], ["O", 0.0, 1.72, -1.09], ["O", -1.49, -0.86, -1.09], ["O", 1.5, -0.87, -1.1], ["O", 0.0, 0.0, -3.18], ["In", -3.33, -0.01, -0.07], ["In", -1.66, 2.89, -0.07], ["In", -1.66, -2.89, -0.07], ["In", 1.67, 2.89, -0.07], ["In", 3.34, -0.01, -0.08], ["In", 1.68, -2.89, -0.08], ["Zn", 1.66, 0.93, 3.02], ["Zn", 0.02, -1.91, 3.02], ["O", 0.02, -0.02, 3.58]]}}}, "notes": {"on all the methods": ["Charges from +2 to 0 were calculated, in a supercell of 63 atoms whose images lie 9.9 Å apart. There, at one mean-value k-point, away from Γ, VASP relaxed 16 defect structures with PBEsol, and then, with r²SCAN, the best at each charge that the defect held. A relaxation stops, often at its first step in the second functional, once it is predicted to gain under 4 meV more in the first or 8 meV in the second (16 after its first step), and that gain is counted. One that runs out of steps may have up to 50 meV left. The size correction (after Kumagai and Oba) uses a static permittivity of 9.4 to 13.0 by axis. Of the structures in PBEsol, 4 began from random distortions, at a charge of +2. Where PBEsol left other forms near the best there, the lowest few were relaxed in r²SCAN too. That stage found no clearly lower state that is counted.", "Only the nearest neighbours are listed, so longer bonds may be left out.", "Every value leaves out spin–orbit coupling, which in r²SCAN narrows the host's gap by 0.02 eV (1%). It is strong in the 5d shell of Ta, so any level or spin that involves that shell is less sure.", "The host was relaxed with its symmetry kept. On a coarser k-mesh that both codes took, VASP's gap with the supercell's PAW files differs from our DFT code's in HSE06 by −0.051 eV (−1.7%), and in DD-RSH-CAM by −0.065 eV (−1.5%). The conduction-band bottom is set by our DFT code's gap, so depths below it from VASP's cells would change by as much against VASP's own.", "DD-RSH-CAM's share of exact exchange comes from the electronic permittivity in r²SCAN, and wasn't made self-consistent. Fitted to the screening in the random-phase approximation on r²SCAN's bands, its inverse range is 1.45 Å⁻¹.", "The search can still miss a lower structure. In 91 settled defects of a random sample, twelve further random starting structures at each charge that they held lowered the least energy at some Fermi level by over 0.1 eV in 11, in r²SCAN's first supercell. The median of those falls was 0.4 eV (17% of the gap), and the largest 1.9 eV. Counting unstable charges too, 27 of 424 states fell by over 0.1 eV. This record's values include no such further random structures.", "To scale any error here, 0.1 eV is 3.3% of this crystal's gap in HSE06. The tests and other runs of ours that the methods' notes cite mostly used earlier builds of the programs."], "on r²SCAN": ["Aligned by the mean electrostatic potential, HSE06's valence-band top lies 0.96 eV below r²SCAN's, and its conduction-band bottom 0.32 eV above r²SCAN's, whose gap is 1.76 eV with the supercell's settings. Unless it is said below, a deep level stays put while those edges move, so its depth changes by that edge's shift.", "With r²SCAN, VASP also relaxed the states that are stable or nearly so in a larger supercell, of 175 atoms whose images lie 12.8 Å apart, and corrected them likewise. That changed their energies by −0.01 eV at +2. The results include those changes, while the structures are the first cell's. Any other charge takes the change of the nearest one that was repeated. Counting from the valence-band top, the first cell alone gave (+2/+1) shallow, about 0.11 eV from the conduction-band bottom by a hydrogen-like model; (+1/0) shallow, about 0.029 eV from the conduction-band bottom by a hydrogen-like model.", "The level (+2/+1) is shallow: no deeper state of its electron was found by a search that began in PBEsol, and a hydrogen-like model with a calculated band mass of 0.23 free-electron masses binds it by roughly 0.11 eV. The level (+1/0) is shallow: no deeper state of its electron was found by a search that began in PBEsol, and a hydrogen-like model with a calculated band mass of 0.23 free-electron masses binds it by roughly 0.029 eV.", "At a charge of +2, it has 6 O at 2.00 to 2.05 Å, where In had 6 O at 2.19 Å.", "These energies put the crystal 22 meV per atom above its competing phases of other formulas, which is within the functional's error, so it is taken as level with them, which narrows the chemical potentials' range or fixes them.", "Where Ta has a partly filled d or f shell, its levels are less sure, since r²SCAN misplaces such a shell. No run was made at a negative charge, since the search stops where PBEsol shows no level of the defect's own for more electrons, so such a state isn't ruled out.", "O₂ is taken as no richer than at 1000 K and 1 bar, and all else is at 0 K. With the Fermi level less than 2.26 eV above the valence-band top its energy is below zero, so it would form until it had pushed the Fermi level back.", "HSE06 often makes so wide a gap too narrow, by a few tenths of an eV or, in the widest, by over 2 eV, so levels may lie further from one edge or both than is given, and one just inside the true gap may be missed. The edges' error also passes into the formation energies of charged states, and of those with a shallow or localised carrier.", "The chemical potentials rest on energies at 0 K in r²SCAN, by our DFT code, of the elements, the host and any competing phases, each relaxed within its symmetry and searched for lower magnetic states in small cells. Those phases were picked from lists of known and predicted crystals by earlier calculations and learned potentials' estimates, so one may have been missed. Unmeasured cells that seem to be only the host with a little of the guest weren't counted.", "The potentials depend on a compound of which our lists have no measured structure. If it isn't really so stable, the defect would usually cost less."], "on HSE06": ["Our DFT code then relaxed the perfect cell and two of the defect's structures in HSE06, on the same lattice. The perfect cell's atoms moved by up to 0.01 Å, which gained 0.02 eV, and the defect's structures were given the same moves beforehand. The valence-band top and the gap of 3.06 eV are HSE06's by our DFT code for the crystal's own cell, whose atoms were relaxed likewise, but on a k-mesh and with its symmetry kept. That widened the gap by 0.03 eV.", "At each structure's end our DFT code searched for a lower electronic state, with the net spin free. The atoms were held in that search, so it can miss a state that is lower only once they have moved. For the states that count it found none more than 0.03 eV lower.", "With r²SCAN, VASP also relaxed the states that are stable or nearly so in a larger supercell, of 175 atoms whose images lie 12.8 Å apart, and corrected them likewise. That changed their energies by −0.01 eV at +2. HSE06 wasn't run in that cell, and its energies at those charges are given the same changes. Any other charge takes the change of the nearest one that was repeated.", "As the Fermi level rises through the gap, the defect's charge goes from +2 to +1, then 0. (+2/+1) is shallow: no deeper state of its electron was found, and a hydrogen-like model with a calculated band mass of 0.23 free-electron masses binds it by roughly 0.11 eV. (+1/0) is shallow: no deeper state of its electron was found, and a hydrogen-like model with a calculated band mass of 0.23 free-electron masses binds it by roughly 0.029 eV. No negative state was found to be stable in the gap.", "Counting from the valence-band top, the study from r²SCAN's energies, in HSE06's gap of 3.03 eV on r²SCAN's structure, has (+2/+1) shallow, about 0.11 eV from the conduction-band bottom by a hydrogen-like model; (+1/0) shallow, about 0.029 eV from the conduction-band bottom by a hydrogen-like model.", "At a charge of +2, it has 6 O at 1.99 to 2.04 Å, where In had 6 O at 2.18 Å.", "In HSE06 some of the charge is in a band at a charge of +1, so that state is left out.", "The defect's own relaxation in HSE06 gained 0.03 eV at +2.", "Where Ta has a partly filled d or f shell, its levels are less sure, since its starting structures and spins come from semilocal functionals, and a hybrid too can misplace such a shell. No run was made at a negative charge, since the search stops where PBEsol shows no level of the defect's own for more electrons, so such a state isn't ruled out.", "These further numbers aren't settled. A state at a charge of +1 isn't counted, since some of the charge is in a band. If it is counted, then by HSE06's own states, at +2 and +1, (+2/+1) lies 0.33 eV inside the conduction band. The energy of so spread an electron depends on the cell. At its one k-point, the perfect crystal's lowest empty level lies 0.99 eV above the conduction-band bottom, and the electron gains up to 0.18 eV by exchange with itself.", "A shallow level's depth isn't the hybrid's own, since the model takes the mass and permittivity that the study in r²SCAN used. HSE06 often makes so wide a gap too narrow, by a few tenths of an eV or, in the widest, by over 2 eV, so levels may lie further from one edge or both than is given, and one just inside the true gap may be missed."], "on DD-RSH-CAM": ["Our DFT code then relaxed the perfect cell and two of the defect's structures in DD-RSH-CAM, on the same lattice. The perfect cell's atoms moved by up to 0.02 Å, which gained 0.06 eV, and the defect's structures were given the same moves beforehand. The valence-band top and the gap of 4.49 eV are DD-RSH-CAM's by our DFT code for the crystal's own cell, whose atoms were relaxed likewise, but on a k-mesh and with its symmetry kept. That widened the gap by 0.06 eV. DD-RSH-CAM's share of exact exchange falls from 100% at short range to 24% at long range, which is the inverse of the crystal's electronic permittivity, and is half way between at 0.3 Å.", "At each structure's end our DFT code searched for a lower electronic state, with the net spin free. The atoms were held in that search, so it can miss a state that is lower only once they have moved. For the states that count it found none more than 0.03 eV lower.", "With r²SCAN, VASP also relaxed the states that are stable or nearly so in a larger supercell, of 175 atoms whose images lie 12.8 Å apart, and corrected them likewise. That changed their energies by −0.01 eV at +2. DD-RSH-CAM wasn't run in that cell, and its energies at those charges are given the same changes. Any other charge takes the change of the nearest one that was repeated.", "As the Fermi level rises through the gap, the defect's charge goes from +2 to +1, then 0. (+2/+1) is shallow: no deeper state of its electron was found, and a hydrogen-like model with a calculated band mass of 0.23 free-electron masses binds it by roughly 0.11 eV. (+1/0) is shallow: no deeper state of its electron was found, and a hydrogen-like model with a calculated band mass of 0.23 free-electron masses binds it by roughly 0.029 eV. No negative state was found to be stable in the gap.", "Counting from the valence-band top, the study from r²SCAN's energies, in HSE06's gap of 3.0 eV, has (+2/+1) shallow, about 0.11 eV from the conduction-band bottom by a hydrogen-like model; (+1/0) shallow, about 0.029 eV from the conduction-band bottom by a hydrogen-like model.", "At a charge of +2, it has 6 O at 1.98 to 2.04 Å, where In had 6 O at 2.18 Å.", "In DD-RSH-CAM some of the charge is in a band at a charge of +1, so that state is left out.", "The defect's own relaxation in DD-RSH-CAM gained 0.03 eV at +2.", "Where Ta has a partly filled d or f shell, its levels are less sure, since its starting structures and spins come from semilocal functionals, and a hybrid too can misplace such a shell. No run was made at a negative charge, since the search stops where PBEsol shows no level of the defect's own for more electrons, so such a state isn't ruled out.", "These further numbers aren't settled. A state at a charge of +1 isn't counted, since some of the charge is in a band. If it is counted, then by DD-RSH-CAM's own states, at +2 and +1, (+2/+1) lies 0.04 eV inside the conduction band. The energy of so spread an electron depends on the cell. At its one k-point, the perfect crystal's lowest empty level lies 1.03 eV above the conduction-band bottom, and the electron gains up to 0.48 eV by exchange with itself.", "A shallow level's depth isn't the hybrid's own, since the model takes the mass and permittivity that the study in r²SCAN used. In our tests on oxides of Zn, Cd or main-group metals, DD-RSH-CAM's gap was usually wider than the measured one, in nine of them by 0.7 eV on average. So this gap may be too wide, and levels may lie nearer one edge or both than is given."]}, "run_times": ["HSE06 single point, with a search for lower states, in our DFT code (63 atoms): 171 s on 8 vCPUs (AMD EPYC).", "HSE06 relaxation, with a search for lower states, in our DFT code (63 atoms): 124 s on 8 vCPUs (AMD EPYC).", "HSE06 band edges of the host in our DFT code (7 atoms): 11 s on 16 vCPUs (AMD EPYC).", "HSE06 relaxation of the host's own cell in our DFT code (7 atoms): 36 s on 8 vCPUs (AMD EPYC).", "HSE06 band edges of the host in our DFT code (7 atoms): 19 s on 8 vCPUs (AMD EPYC).", "HSE06 relaxation, with a search for lower states, in our DFT code, 2 runs (63 atoms): 20 to 22 s each on one H200.", "DD-RSH-CAM single point, with a search for lower states, in our DFT code (63 atoms): 296 s on 8 vCPUs (AMD EPYC).", "DD-RSH-CAM relaxation, with a search for lower states, in our DFT code (63 atoms): 214 s on 8 vCPUs (AMD EPYC).", "DD-RSH-CAM band edges of the host in our DFT code (7 atoms): 19 s on 16 vCPUs (AMD EPYC).", "DD-RSH-CAM relaxation of the host's own cell in our DFT code (7 atoms): 60 s on 8 vCPUs (AMD EPYC).", "DD-RSH-CAM band edges of the host in our DFT code (7 atoms): 63 s on 8 vCPUs (Intel Xeon).", "DD-RSH-CAM relaxation, with a search for lower states, in our DFT code (63 atoms): 27 s on one H100.", "DD-RSH-CAM relaxation, with a search for lower states, in our DFT code (63 atoms): 49 s on one H200.", "HSE06 single point of a reference in our DFT code, 2 runs (1 atoms): 26 to 27 s each on 8 vCPUs (AMD EPYC).", "r²SCAN single point, with a search for lower states, in our DFT code, 2 runs (63 atoms): 28 to 30 s each on 8 vCPUs (AMD EPYC).", "r²SCAN single point of a reference in our DFT code, 2 runs (1 atoms): 4 s each on 8 vCPUs (AMD EPYC)."]}